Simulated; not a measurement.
{"formula": "CrAsO4", "space_group": "I4_1md", "property": "effective masses", "method": {"name": "r²SCAN+U without spin–orbit coupling or phonons, as the bare bands' conductivity masses, averaged over each edge's carriers at 300 K", "program": "The DFT code and BoltzTraP2 26.3.1"}, "notes": ["A carrier's mass is the harmonic mean over directions.", "The distance to the next band is the least at one k-point, among the states within 0.1 eV of the edge.", "The masses are averaged over magnetic domains.", "The moments are held in their order, which a real crystal may have lost at 300 K. Another order, even of nearly the same energy, can halve or double a heavy mass.", "These masses can depend strongly on the U, and with the same U two codes differed by a quarter in one of our tests. Real carriers in such a crystal may hop as small polarons, which are left out.", "The remaining notes are on the crystal's structure and ground state.", "In our tests on oxides, the gap in r²SCAN with a U missed measured ones by 0.5 eV on average, and was about as often too wide as too narrow.", "r²SCAN+U can choose the wrong magnetic order, or give one to a crystal that really has none."], "caution": "Some of these results are doubtful; see the notes after them.", "structure": {"cell": {"a": 6.278, "c": 5.844}, "sites": [["Cr", "4a", 0, 0, 0], ["As", "4a", 0, 0, 0.4829], ["O", "8b", 0, 0.1903, 0.7266], ["O", "8b", 0, 0.1907, 0.2587]], "relaxed_in": "r²SCAN+U (U = 1 eV on Cr)", "starting_structure": "a calculated one from the Open Quantum Materials Database"}, "values": {"electron_mass_mₑ": 0.48, "electron_masses_by_direction_mₑ": {"in the ab plane": 0.46, "along c": 0.52}, "electron_density_of_states_mass_mₑ": 0.47, "effective_density_of_conduction_states_at_300_K_per_cm3": 8.2e+18, "distance_to_the_next_conduction_band_of_its_spin_eV": 1.33, "hole_mass_mₑ": 4.8, "hole_masses_by_direction_mₑ": {"in the ab plane": 4.2, "along c": 6.8}, "hole_density_of_states_mass_mₑ": 4.4, "effective_density_of_valence_states_at_300_K_per_cm3": 2.3e+20, "distance_to_the_next_valence_band_of_its_spin_eV": 0.13}, "ground_state": {"method": "r²SCAN+U", "program": "dft", "energy_above_hull_meV_per_atom": 26, "magnetic_order": "antiferromagnetic"}, "notes_on_the_results": {"notes": ["The gap of these bands, 0.90 eV, is well under HSE06's, 2.19, but HSE06 can overstate the gaps of such compounds, so either may be the nearer.", "The magnetic cell is twice as large as the crystal's primitive cell. That folds the bands, so the next band can be the same one, brought from another wavevector.", "The remaining notes are on the crystal's structure and ground state.", "The crystal lies 26 meV per atom above another structure of this formula, one from our own calculations in space group Pbcn.", "Another structure of this formula, one from the Materials Project in space group Imma, lies 9 meV per atom below the crystal."], "on_the_method": {"known_error": "We have no test on magnets or on bands as narrow as its holes', whose masses depend strongly on the functional and the U, and whose real carriers often hop as small polarons."}}, "run_times": {"this_property": ["r²SCAN+U single point with band energies, 6 runs (24 atoms, 180 k-points, spin-polarised): from 27 s (bands at 5 k-points) to 2.9 min (bands at 218 k-points) on 16 vCPUs, summing to 9.7 min.", "BoltzTraP2, band interpolation and Boltzmann transport (24 atoms, 6 bands, 392 irreducible k-points): 20 s on 4 vCPUs (Intel Xeon).", "Together these used 2.6 vCPU-hours."]}}